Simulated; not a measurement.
{"series": "Ions by the loss of NH2 from MEt2(NH2), in the gas", "what_changes": "the central atom, M", "about": "These values are gathered from the members' own records, and the series may have further members that aren't given here. A pair of members is compared in the methods that have both. The methods disagree on it if two put it in opposite orders, each by more than any stated margin, and it's otherwise too close to tell if one is within that margin. Signs are counted likewise. A percentage is null where the mean size is within the margin. Agreement between methods doesn't show that they're right.", "quantities": [{"quantity": "the threshold at 0 K of dissociative attachment, with the electron on what is lost, in eV", "methods_and_checks": ["A threshold is the least energy that an electron has to bring for the parts at rest, with no barrier or resonance calculated, and a negative one means that the step gives out energy. Single points in PySCF, in a triple-zeta basis with diffuse functions (quadruple zeta for CCSD(T)), on ωB97X-D3(BJ) structures, with a shared spin–orbit shift and, unless the value is vertical, zero-point energy. A member may never have been made. Each ion has the lowest form that any start reached. Other isomers weren't searched for, and may lie lower. Thresholds of attachment aren't checked against measurements."], "members": [{"member": "e⁻ + ScEt2(NH2) → ScEt2 + NH2⁻", "note": "ScEt2(NH2) has 2 further Sc–C contacts at a bonding distance (2.56 Å) and 2 further Sc–H contacts at a bonding distance (2.25 Å).", "ωB97M-V": 3.79, "PBE0-D3(BJ)": 3.76, "r²SCAN-D4": 3.81, "B2GP-PLYP-D3(BJ)": 3.83, "CCSD(T)": 3.87}, {"member": "e⁻ + YEt2(NH2) → YEt2 + NH2⁻", "note": "YEt2(NH2) has 2 further Y–C contacts at a bonding distance (2.71 Å) and 2 further Y–H contacts at a bonding distance (2.39 Å). YEt2 has 2 further Y–C contacts at a bonding distance (2.75 Å) and 2 further Y–H contacts at a bonding distance (2.38 Å).", "ωB97M-V": 3.69, "PBE0-D3(BJ)": 3.58, "r²SCAN-D4": 3.54, "B2GP-PLYP-D3(BJ)": 3.64, "CCSD(T)": 3.6}, {"member": "e⁻ + LaEt2(NH2) → LaEt2 + NH2⁻", "note": "LaEt2(NH2) has 2 further La–C contacts at a bonding distance (2.91 Å) and 2 further La–H contacts at a bonding distance (2.51 Å). LaEt2 has 2 further La–C contacts at a bonding distance (2.89 Å) and 2 further La–H contacts at a bonding distance (2.51 Å).", "ωB97M-V": 3.51, "PBE0-D3(BJ)": 3.4, "r²SCAN-D4": 3.33, "B2GP-PLYP-D3(BJ)": 3.41, "CCSD(T)": 3.34}], "agreement": {"margin": 0.05, "all methods": {"on_each_member's_sign": {"agree": 3, "disagree": 0}, "on_each_pair's_order": {"agree": 3, "disagree": 0}}, "PBE0-D3(BJ) against ωB97M-V": {"on_each_member's_sign": {"agree": 3, "disagree": 0}, "on_each_pair's_order": {"agree": 3, "disagree": 0}, "mean_difference": -0.0833, "mean_absolute_difference_as_percent_of_the_mean_size": 2.3, "mean_absolute_difference_in_changes_between_members_as_percent_of_their_mean_size": 28.6}, "r²SCAN-D4 against ωB97M-V": {"on_each_member's_sign": {"agree": 3, "disagree": 0}, "on_each_pair's_order": {"agree": 3, "disagree": 0}, "mean_difference": -0.103, "mean_absolute_difference_as_percent_of_the_mean_size": 3.2, "mean_absolute_difference_in_changes_between_members_as_percent_of_their_mean_size": 71.4}, "B2GP-PLYP-D3(BJ) against ωB97M-V": {"on_each_member's_sign": {"agree": 3, "disagree": 0}, "on_each_pair's_order": {"agree": 3, "disagree": 0}, "mean_difference": -0.0367, "mean_absolute_difference_as_percent_of_the_mean_size": 1.7, "mean_absolute_difference_in_changes_between_members_as_percent_of_their_mean_size": 50.0}, "CCSD(T) against ωB97M-V": {"on_each_member's_sign": {"agree": 3, "disagree": 0}, "on_each_pair's_order": {"agree": 3, "disagree": 0}, "mean_difference": -0.06, "mean_absolute_difference_as_percent_of_the_mean_size": 3.1, "mean_absolute_difference_in_changes_between_members_as_percent_of_their_mean_size": 89.3}}}, {"quantity": "the threshold at 0 K of dissociative ionisation, in eV", "methods_and_checks": ["A threshold is the least energy that an electron has to bring for the parts at rest, with no barrier or resonance calculated, and a negative one means that the step gives out energy. Single points in PySCF, in a triple-zeta basis with diffuse functions (quadruple zeta for CCSD(T)), on ωB97X-D3(BJ) structures, with a shared spin–orbit shift and, unless the value is vertical, zero-point energy. A member may never have been made. Each ion has the lowest form that any start reached. Other isomers weren't searched for, and may lie lower. The check that follows covers only the members that are marked as within it. On 16 measured thresholds of dissociative ionisation (of halomethanes, three hydrides and three carbonyls), ωB97M-V is off by a mean of 0.25 eV (2.1%), which passes the limit of 3% that was set beforehand, as do its trends."], "members": [{"member": "e⁻ + ScEt2(NH2) → ScEt2⁺ (rearranged) + NH2 + 2 e⁻", "note": "ScEt2(NH2) has 2 further Sc–C contacts at a bonding distance (2.56 Å) and 2 further Sc–H contacts at a bonding distance (2.25 Å). ScEt2⁺ has 2 new Sc–C contacts at a bonding distance (2.35 Å). So this value isn't comparable with an intact ion's.", "ωB97M-V": 9.71, "PBE0-D3(BJ)": 9.57, "r²SCAN-D4": 9.49, "B2GP-PLYP-D3(BJ)": 9.75, "CCSD(T)": 9.85}, {"member": "e⁻ + YEt2(NH2) → YEt2⁺ + NH2 + 2 e⁻", "note": "YEt2(NH2) has 2 further Y–C contacts at a bonding distance (2.71 Å) and 2 further Y–H contacts at a bonding distance (2.39 Å).", "ωB97M-V": 9.42, "PBE0-D3(BJ)": 9.24, "r²SCAN-D4": 9.16, "B2GP-PLYP-D3(BJ)": 9.4, "CCSD(T)": 9.48}, {"member": "e⁻ + LaEt2(NH2) → LaEt2⁺ + NH2 + 2 e⁻", "note": "LaEt2(NH2) has 2 further La–C contacts at a bonding distance (2.91 Å) and 2 further La–H contacts at a bonding distance (2.51 Å).", "ωB97M-V": 8.73, "PBE0-D3(BJ)": 8.57, "r²SCAN-D4": 8.5, "B2GP-PLYP-D3(BJ)": 8.7, "CCSD(T)": 8.72}], "agreement": {"margin": 0.05, "all methods": {"on_each_member's_sign": {"agree": 3, "disagree": 0}, "on_each_pair's_order": {"agree": 3, "disagree": 0}}, "PBE0-D3(BJ) against ωB97M-V": {"on_each_member's_sign": {"agree": 3, "disagree": 0}, "on_each_pair's_order": {"agree": 3, "disagree": 0}, "mean_difference": -0.16, "mean_absolute_difference_as_percent_of_the_mean_size": 1.7, "mean_absolute_difference_in_changes_between_members_as_percent_of_their_mean_size": 4.1}, "r²SCAN-D4 against ωB97M-V": {"on_each_member's_sign": {"agree": 3, "disagree": 0}, "on_each_pair's_order": {"agree": 3, "disagree": 0}, "mean_difference": -0.237, "mean_absolute_difference_as_percent_of_the_mean_size": 2.5, "mean_absolute_difference_in_changes_between_members_as_percent_of_their_mean_size": 4.1}, "B2GP-PLYP-D3(BJ) against ωB97M-V": {"on_each_member's_sign": {"agree": 3, "disagree": 0}, "on_each_pair's_order": {"agree": 3, "disagree": 0}, "mean_difference": -0.00333, "mean_absolute_difference_as_percent_of_the_mean_size": 0.3, "mean_absolute_difference_in_changes_between_members_as_percent_of_their_mean_size": 7.1}, "CCSD(T) against ωB97M-V": {"on_each_member's_sign": {"agree": 3, "disagree": 0}, "on_each_pair's_order": {"agree": 3, "disagree": 0}, "mean_difference": 0.0633, "mean_absolute_difference_as_percent_of_the_mean_size": 0.8, "mean_absolute_difference_in_changes_between_members_as_percent_of_their_mean_size": 15.3}}}, {"quantity": "the threshold at 0 K of dissociative attachment, with the electron on what remains, in eV", "methods_and_checks": ["A threshold is the least energy that an electron has to bring for the parts at rest, with no barrier or resonance calculated, and a negative one means that the step gives out energy. Single points in PySCF, in a triple-zeta basis with diffuse functions (quadruple zeta for CCSD(T)), on ωB97X-D3(BJ) structures, with a shared spin–orbit shift and, unless the value is vertical, zero-point energy. A member may never have been made. Each ion has the lowest form that any start reached. Other isomers weren't searched for, and may lie lower. Thresholds of attachment aren't checked against measurements."], "members": [{"member": "e⁻ + ScEt2(NH2) → ScEt2⁻ + NH2", "note": "ScEt2(NH2) has 2 further Sc–C contacts at a bonding distance (2.56 Å) and 2 further Sc–H contacts at a bonding distance (2.25 Å). In the reference determinant of CCSD(T), ScEt2⁻ is a mixture of spins (⟨S²⟩ is 0.40, against 0.00 for a pure singlet), which makes CCSD(T) less sure.", "ωB97M-V": 3.71, "PBE0-D3(BJ)": 3.64, "r²SCAN-D4": 3.61, "B2GP-PLYP-D3(BJ)": 3.7, "CCSD(T)": 3.63}, {"member": "e⁻ + YEt2(NH2) → YEt2⁻ (rearranged) + NH2", "note": "YEt2(NH2) has 2 further Y–C contacts at a bonding distance (2.71 Å) and 2 further Y–H contacts at a bonding distance (2.39 Å). YEt2⁻ has 2 stretched or broken Y–H bonds (3.64 Å). So this value isn't comparable with an intact ion's.", "ωB97M-V": 3.55, "PBE0-D3(BJ)": 3.41, "r²SCAN-D4": 3.49, "B2GP-PLYP-D3(BJ)": 3.45, "CCSD(T)": 3.29}, {"member": "e⁻ + LaEt2(NH2) → LaEt2⁻ (rearranged) + NH2", "note": "LaEt2(NH2) has 2 further La–C contacts at a bonding distance (2.91 Å) and 2 further La–H contacts at a bonding distance (2.51 Å). LaEt2⁻ has 1 stretched or broken La–H bond (3.63 Å). So this value isn't comparable with an intact ion's.", "ωB97M-V": 3.58, "PBE0-D3(BJ)": 3.43, "r²SCAN-D4": 3.33, "B2GP-PLYP-D3(BJ)": 3.46, "CCSD(T)": 3.27}], "agreement": {"margin": 0.05, "all methods": {"on_each_member's_sign": {"agree": 3, "disagree": 0}, "on_each_pair's_order": {"agree": 2, "disagree": 0, "too_close_to_tell": 1}}, "PBE0-D3(BJ) against ωB97M-V": {"on_each_member's_sign": {"agree": 3, "disagree": 0}, "on_each_pair's_order": {"agree": 2, "disagree": 0, "too_close_to_tell": 1}, "mean_difference": -0.12, "mean_absolute_difference_as_percent_of_the_mean_size": 3.3, "mean_absolute_difference_in_changes_between_members_as_percent_of_their_mean_size": 50.0}, "r²SCAN-D4 against ωB97M-V": {"on_each_member's_sign": {"agree": 3, "disagree": 0}, "on_each_pair's_order": {"agree": 2, "disagree": 0, "too_close_to_tell": 1}, "mean_difference": -0.137, "mean_absolute_difference_as_percent_of_the_mean_size": 3.8, "mean_absolute_difference_in_changes_between_members_as_percent_of_their_mean_size": 118.8}, "B2GP-PLYP-D3(BJ) against ωB97M-V": {"on_each_member's_sign": {"agree": 3, "disagree": 0}, "on_each_pair's_order": {"agree": 2, "disagree": 0, "too_close_to_tell": 1}, "mean_difference": -0.0767, "mean_absolute_difference_as_percent_of_the_mean_size": 2.1, "mean_absolute_difference_in_changes_between_members_as_percent_of_their_mean_size": 68.8}, "CCSD(T) against ωB97M-V": {"on_each_member's_sign": {"agree": 3, "disagree": 0}, "on_each_pair's_order": {"agree": 2, "disagree": 0, "too_close_to_tell": 1}, "mean_difference": -0.217, "mean_absolute_difference_as_percent_of_the_mean_size": 6.0, "mean_absolute_difference_in_changes_between_members_as_percent_of_their_mean_size": 143.7}}}]}